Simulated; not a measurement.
{"formula": "LiAuSb", "space_group": "F-43m", "property": "surface energy and work function", "of": {"face": "(3 3 1)", "terminations": ["Li, with Au at 0.73 Å beneath it as cut", "Sb, with Au at 0.37 Å beneath it as cut"]}, "method": {"name": "r²SCAN on a slab", "program": "dft", "known_error": "In our r²SCAN tests, work functions were 0.2 eV too low on average and up to 0.7 (37 faces of 16 crystals), and five elements' mean surface energies within 21% of measurement; compounds' are untested."}, "notes": ["The surface stress is rough: in our test on one face of a metal, it went from 0.8 to 1.9 N/m with the mesh and the thickness.", "The cut breaks 15.8 Li–Au (3.19 Å), 11.3 Li–Sb (2.76 Å) and 6.8 Au–Sb (2.76 Å) bonds per nm², for the two new faces together.", "The slab's two sides differ, so its energy and stress are their means, and any pair of numbers is in the order of the terminations.", "The slab is bare and stoichiometric. A learned potential (PET-OMat) chose its cut and starting positions, from which r²SCAN relaxed it, with its middle held. A reconstruction may have been missed, and no other thickness was tried.", "The values leave out spin–orbit coupling."], "caution": "Some of these results are doubtful; see the notes after them.", "structure": {"cell": {"a": 6.374}, "sites": [["Li", "4a", 0, 0, 0], ["Au", "4b", 0.5, 0.5, 0.5], ["Sb", "4c", 0.25, 0.25, 0.25]], "relaxed_in": "r²SCAN", "starting_structure": "a calculated one from the Materials Project", "slab": {"atoms": 30, "thickness_A": 14.6, "surface_cell": {"a": 4.51, "b": 10.08, "gamma": 77.1}}}, "values": {"mean_surface_energy_J_per_m2": 0.28, "work_function_eV": [4.6, 4.98], "mean_tensile_surface_stress_averaged_over_directions_N_per_m": 0.2, "outer_atoms_move_out_from_slab_middle_A": [{"Li": -1.78}, {"Sb": 0.14}]}, "ground_state": {"method": "r²SCAN", "program": "dft", "energy_above_hull_meV_per_atom": 157, "magnetic_order": "none"}, "notes_on_the_results": {"notes": ["Relaxing forms new Li–Li bonds of 2.67 Å.", "It moves Li atoms by up to 2.7 Å, so the values are of a face that has rearranged, and may no longer end as it was cut.", "The atoms of so soft a crystal can stay where the learned potential left them, with forces under the limit, so the outer atoms' moves are unsure.", "The remaining notes are on the crystal's structure and ground state.", "The crystal lies 157 meV per atom above another structure of this formula, one from Alexandria in space group F-43m too but with its atoms arranged differently."]}, "run_times": {"this_property": ["The learned potential PET-OMat, first guess at the structure, which DFT may not use (3 atoms): 10 s on 4 vCPUs (AMD EPYC).", "The learned potential PET-OMat, screening and relaxations of candidate slabs, 4 runs (at most 112 atoms): from 55 s (1 face) to 3.5 min (8 faces) on 16 vCPUs, summing to 7.3 min.", "r²SCAN relaxation in a fixed cell, 4 runs (cell with vacuum): from 12 s (12 atoms, 64 k-points, 4 steps) to 5.8 min (48 atoms, 20 k-points, 16 steps) on 16 vCPUs (AMD EPYC), summing to 8.2 min.", "r²SCAN single point, 4 runs: from 30 s (6 atoms, 1,428 k-points) to 1.9 min (48 atoms, 42 k-points, cell with vacuum) on 16 vCPUs (AMD EPYC), summing to 5.1 min.", "r²SCAN single point, 4 runs: from 21 s (3 atoms, 2,592 k-points) to 59 s (3 atoms, 2,856 k-points) on 4 vCPUs (AMD EPYC), summing to 2.5 min.", "Together these used 5.7 vCPU-hours.", "These runs were for 4 cuts of its faces together."]}}